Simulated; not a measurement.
{"subject": "Diffusion of Cl in place of N, with one N vacancy, along the Σ3 (112)[1-10] symmetric tilt boundary of TiN (rock salt)", "series": ["Vacancies, alone or with a guest, diffusing along the Σ3 (112)[1-10] symmetric tilt boundary of TiN (rock salt), in which the moving element changes", "Diffusion of Cl in place of N, with one N vacancy, along grain boundaries of TiN (rock salt), in which the boundary changes"], "method": "Plane-wave PAW r²SCAN, at a cutoff of 510 eV, with no spin–orbit coupling, zero-point energy, tunnelling or entropy. The periodic cell has 240 sites and one defect, 9.5 Å from its images. Its size is fixed, as are the atoms at its second boundary, 13.4 Å away. The perfect crystal's cell has 128 sites, and meshes that are about as dense. A learned potential proposed the defect's forms and the hops between them, some of several atoms at once, within about 4.5 Å of the boundary. An optimiser of ours then relaxed on r²SCAN's forces the forms that might be lowest, and the forms and saddles of the lowest routes, aiming at 0.03 eV/Å, on 4 k-points and with a Gaussian smearing of 0.25 eV. Those runs had no spin. It passed by those of the host's hops that the potential, corrected by the case's DFT results, put about 0.3 eV or more under their route's top. Hops in which atoms pass from site to site in a ring round the cell were left out. Each relaxed hop was traced from end to end, in steps that move no atom by more than about 1 Å, so a short one may have no points but its ends and its top. No frequencies were calculated. Each energy is a single point on 24 k-points, with a search for lower electronic states, extrapolated from a smearing of 0.15 eV. There the program solves a few k-points and interpolates to the rest, and the search's trials take a coarser mesh. The other methods are such single points on r²SCAN's deciding structures, on 24 k-points, scaled to their own volume of TiN: PBEsol (480 eV, lengths × 0.9931) and RPBE (480 eV, lengths × 1.01). Lengths, charges and moments are r²SCAN's. A route is a chain of hops that carries Cl on without end, at least partly along the named direction, and its migration barrier is its highest point over that defect's lowest form. A guest and its vacancy or extra atom travel together, within about half the cell's width, so routes on which they part are left out. Of the host's atoms only N was sent from site to site, so forms and routes with antisites weren't sought, though any that turned up count. They could raise or lower the barrier. Each migration barrier counts from the lowest state in its own cell, so where the boundary binds the mover it can have a higher one than the crystal and still carry more.", "known_errors": "In random cases without a gap, a second search, twice as hard and on another potential, changed the easiest direction's value by 0.03 eV on average (2% of the mean value), and by over 0.1 eV in 4 of 32, and the other direction's by 0.02 eV on average (1% of the mean value), and by over 0.1 eV in 3 of 32. In tests, mostly of metals' grain boundaries, a new search in a cell of about twice the area changed the easiest direction's value by 0.15 eV on average (8% of the mean value), and by over 0.1 eV in 7 of 12, and the other direction's by 0.13 eV on average (6% of the mean value), and by over 0.1 eV in 3 of 11. One ordered boundary or interface at 0 K isn't a real one, which is more disordered and has many routes.", "lab_check": "Too few measurements could be compared to pass or fail our migration barriers in conducting compounds. The mean error of r²SCAN was 1.56 eV for 3 loosely measured activation energies of guests in films of TiN (205% of their size, with all of ours too high). Such measurements disagree widely, and a film may have open gaps between its grains.", "clean_boundary": {"method": "r²SCAN", "crystal": "rock salt", "sigma": 3, "disorientation_deg": 60.0, "energy_J_m2": 2.389, "excess_volume_A": 0.42, "roomiest_hole_radius_A": 1.92, "roomiest_hole_radius_in_the_bulk_A": 1.83, "repeat_in_coincidence_cells": 1, "found_by": "A search of 555 trials on interatomic potentials, ranked by the learned PET-MAD, varied the grains' slide, the boundary's number of atoms and its repeat, at the crystal's composition. r²SCAN relaxed the lowest candidates, and this is the lowest of those that ended soundly, or the simplest that ties with it."}, "in_the_perfect_crystal": [{"defect": "Cl in place of N, with one N vacancy", "searched": {"PET-MAD": {"starts": 20, "forms": 7, "paths": 16}, "r²SCAN": {"forms": 6, "paths": 2, "further_tops_looked_at": 1}}, "forms": [{"form": "A", "Cl": {"neighbours_A": {"Ti": [2.37, 2.37, 2.37, 2.37, 2.37, 2.38]}, "next_atom_beyond_those_A": 2.98, "Voronoi_volume_A3": 12.5, "from_the_nearest_N_site_A": 0.0}, "emptiest_N_site_before_it_was_emptied": {"neighbours_A": {"Ti": [2.12, 2.12, 2.12, 2.12, 2.12, 2.12]}, "next_atom_beyond_those_A": 2.99, "Voronoi_volume_A3": 9.5}, "nearest_atom_to_that_site_now_A": 2.18, "Cl_to_that_A": 5.19, "over_the_lowest_form_eV": {"r²SCAN": 0.0}}, {"form": "B", "Cl": {"neighbours_A": {"Ti": [2.37, 2.37, 2.37, 2.37, 2.37, 2.37]}, "next_atom_beyond_those_A": 2.99, "Voronoi_volume_A3": 12.5, "from_the_nearest_N_site_A": 0.01}, "emptiest_N_site_before_it_was_emptied": {"neighbours_A": {"Ti": [2.12, 2.12, 2.12, 2.12, 2.12, 2.12]}, "next_atom_beyond_those_A": 2.99, "Voronoi_volume_A3": 9.5}, "nearest_atom_to_that_site_now_A": 2.17, "Cl_to_that_A": 6.69, "over_the_lowest_form_eV": {"r²SCAN": 0.01}}, {"form": "C", "Cl": {"neighbours_A": {"Ti": [2.33, 2.34, 2.36, 2.37, 2.38, 2.38]}, "next_atom_beyond_those_A": 2.97, "Voronoi_volume_A3": 12.5, "from_the_nearest_N_site_A": 0.02, "Bader_charge_e": -0.93}, "emptiest_N_site_before_it_was_emptied": {"neighbours_A": {"Ti": [2.12, 2.12, 2.12, 2.12, 2.12, 2.12]}, "next_atom_beyond_those_A": 2.99, "Voronoi_volume_A3": 9.5}, "nearest_atom_to_that_site_now_A": 2.17, "Cl_to_that_A": 2.97, "over_the_lowest_form_eV": {"r²SCAN": 0.07}}], "main_hops": [{"hop": 1, "between_forms": ["A", "C"], "atoms_that_move_A": [["N", 2.98]], "N_at_the_top": {"neighbours_A": {"Ti": [1.82, 1.82, 2.03]}, "next_atom_beyond_those_A": 2.28, "Voronoi_volume_A3": 10.7, "Bader_charge_e": -1.62}, "top_over_its_two_ends_eV": {"r²SCAN": [3.66, 3.59]}, "top_over_the_lowest_form_eV": {"r²SCAN": 3.66}}, {"hop": 2, "between_forms": ["C", "C"], "atoms_that_move_A": [["Cl", 2.94]], "Cl_at_the_top": {"neighbours_A": {"Ti": [2.07, 2.07]}, "next_atom_beyond_those_A": 2.37, "Voronoi_volume_A3": 12.8, "Bader_charge_e": -1.05}, "top_over_its_two_ends_eV": {"r²SCAN": [3.65, 3.65]}, "top_over_the_lowest_form_eV": {"r²SCAN": 3.72}}], "lowest_route_in_any_direction": {"hops_in_a_repeat": 7, "repeat_A": 3.0, "highest_hop": 2, "migration_barrier_eV": {"r²SCAN": 3.72, "PBEsol": 3.47, "RPBE": 3.32}}}], "at_the_boundary": [{"defect": "Cl in place of N, with one N vacancy", "searched": {"PET-MAD": {"starts": 107, "forms": 87, "paths": 230}, "r²SCAN": {"forms": 15, "paths": 12, "further_tops_looked_at": 5}}, "forms": [{"form": "A", "Cl": {"height_A": 0.03, "neighbours_A": {"Ti": [2.42, 2.45, 2.49, 2.49, 2.5, 2.5]}, "next_atom_beyond_those_A": 3.0, "Voronoi_volume_A3": 14.6, "from_the_nearest_N_site_A": 0.3, "Bader_charge_e": -0.9}, "emptiest_N_site_before_it_was_emptied": {"height_A": 1.2, "neighbours_A": {"Ti": [1.99, 2.04, 2.04, 2.17, 2.17], "N": [2.4]}, "next_atom_beyond_those_A": 2.87, "Voronoi_volume_A3": 10.1}, "nearest_atom_to_that_site_now_A": 2.07, "Cl_to_that_A": 3.05, "over_the_lowest_form_eV": {"r²SCAN": 0.0}}, {"form": "B", "Cl": {"height_A": 0.0, "neighbours_A": {"Ti": [2.46, 2.47, 2.47, 2.49, 2.5, 2.5]}, "next_atom_beyond_those_A": 3.0, "Voronoi_volume_A3": 14.4, "from_the_nearest_N_site_A": 0.27, "Bader_charge_e": -0.88}, "emptiest_N_site_before_it_was_emptied": {"height_A": 1.2, "neighbours_A": {"Ti": [1.99, 2.04, 2.04, 2.17, 2.17], "N": [2.4]}, "next_atom_beyond_those_A": 2.87, "Voronoi_volume_A3": 10.1}, "nearest_atom_to_that_site_now_A": 2.05, "Cl_to_that_A": 5.24, "over_the_lowest_form_eV": {"r²SCAN": 0.02}}, {"form": "C", "Cl": {"height_A": 0.0, "neighbours_A": {"Ti": [2.46, 2.46, 2.47, 2.47, 2.51, 2.51]}, "next_atom_beyond_those_A": 3.07, "Voronoi_volume_A3": 15.0, "from_the_nearest_N_site_A": 0.27, "Bader_charge_e": -0.91}, "emptiest_N_site_before_it_was_emptied": {"height_A": 0.0, "neighbours_A": {"Ti": [2.2, 2.2, 2.2, 2.2, 2.32, 2.32]}, "next_atom_beyond_those_A": 2.95, "Voronoi_volume_A3": 11.8}, "nearest_atom_to_that_site_now_A": 2.26, "Cl_to_that_A": 2.94, "over_the_lowest_form_eV": {"r²SCAN": 0.55}}, {"form": "D", "Cl": {"height_A": 0.02, "neighbours_A": {"Ti": [2.46, 2.48, 2.48, 2.48, 2.51, 2.54]}, "next_atom_beyond_those_A": 3.0, "Voronoi_volume_A3": 14.7, "from_the_nearest_N_site_A": 0.25, "Bader_charge_e": -0.87}, "emptiest_N_site_before_it_was_emptied": {"height_A": 1.9, "neighbours_A": {"Ti": [2.05, 2.05, 2.09, 2.09, 2.2, 2.34]}, "next_atom_beyond_those_A": 2.9, "Voronoi_volume_A3": 9.8}, "nearest_atom_to_that_site_now_A": 1.78, "Cl_to_that_A": 4.3, "over_the_lowest_form_eV": {"r²SCAN": 0.85}}, {"form": "E", "Cl": {"height_A": 1.12, "neighbours_A": {"Ti": [2.3, 2.34, 2.37, 2.38, 2.39], "N": [2.42]}, "next_atom_beyond_those_A": 2.85, "Voronoi_volume_A3": 13.3, "from_the_nearest_N_site_A": 0.11, "Bader_charge_e": -0.85}, "emptiest_N_site_before_it_was_emptied": {"height_A": 1.9, "neighbours_A": {"Ti": [2.05, 2.05, 2.09, 2.09, 2.2, 2.34]}, "next_atom_beyond_those_A": 2.9, "Voronoi_volume_A3": 9.8}, "nearest_atom_to_that_site_now_A": 2.05, "Cl_to_that_A": 2.85, "over_the_lowest_form_eV": {"r²SCAN": 2.22}}, {"form": "F", "Cl": {"height_A": 1.6, "neighbours_A": {"Ti": [2.32, 2.33, 2.34, 2.36, 2.43, 2.63], "N": [2.73, 2.86]}, "next_atom_beyond_those_A": 2.98, "Voronoi_volume_A3": 13.2, "from_the_nearest_N_site_A": 0.33, "Bader_charge_e": -1.05}, "emptiest_N_site_before_it_was_emptied": {"height_A": 1.2, "neighbours_A": {"Ti": [1.99, 2.04, 2.04, 2.17, 2.17], "N": [2.4]}, "next_atom_beyond_those_A": 2.87, "Voronoi_volume_A3": 10.1}, "nearest_atom_to_that_site_now_A": 2.13, "Cl_to_that_A": 2.73, "over_the_lowest_form_eV": {"r²SCAN": 2.34}}, {"form": "G", "Cl": {"height_A": 1.64, "neighbours_A": {"Ti": [2.3, 2.3, 2.41, 2.43, 2.43, 2.56], "N": [2.81, 2.81]}, "next_atom_beyond_those_A": 3.06, "Voronoi_volume_A3": 13.5, "from_the_nearest_N_site_A": 0.27, "Bader_charge_e": -1.03}, "emptiest_N_site_before_it_was_emptied": {"height_A": 0.0, "neighbours_A": {"Ti": [2.2, 2.2, 2.2, 2.2, 2.32, 2.32]}, "next_atom_beyond_those_A": 2.95, "Voronoi_volume_A3": 11.8}, "nearest_atom_to_that_site_now_A": 2.32, "Cl_to_that_A": 2.76, "over_the_lowest_form_eV": {"r²SCAN": 2.89}}, {"form": "H", "Cl": {"height_A": 1.63, "neighbours_A": {"Ti": [2.33, 2.33, 2.4, 2.42, 2.42, 2.58], "N": [2.77, 2.81, 2.83]}, "next_atom_beyond_those_A": 3.03, "Voronoi_volume_A3": 13.1, "from_the_nearest_N_site_A": 0.28, "Bader_charge_e": -0.97}, "emptiest_N_site_before_it_was_emptied": {"height_A": 0.0, "neighbours_A": {"Ti": [2.2, 2.2, 2.2, 2.2, 2.32, 2.32]}, "next_atom_beyond_those_A": 2.95, "Voronoi_volume_A3": 11.8}, "nearest_atom_to_that_site_now_A": 1.85, "Cl_to_that_A": 4.07, "over_the_lowest_form_eV": {"r²SCAN": 3.01}}], "main_hops": [{"hop": 1, "between_forms": ["C", "C"], "atoms_that_move_A": [["Cl", 2.87]], "Cl_at_the_top": {"height_A": 0.0, "neighbours_A": {"Ti": [2.29, 2.29, 2.68, 2.68, 2.68, 2.68], "N": [2.52, 2.52, 2.9, 2.9]}, "next_atom_beyond_those_A": 3.38, "Voronoi_volume_A3": 15.4, "Bader_charge_e": -0.97}, "top_over_its_two_ends_eV": {"r²SCAN": [1.84, 1.84]}, "top_over_the_lowest_form_eV": {"r²SCAN": 2.39}}, {"hop": 2, "between_forms": ["B", "D"], "atoms_that_move_A": [["N", 2.83]], "N_at_the_top": {"height_A": 1.35, "neighbours_A": {"Ti": [1.88, 1.89, 2.02]}, "next_atom_beyond_those_A": 2.47, "Voronoi_volume_A3": 11.0, "Bader_charge_e": -1.68}, "top_over_its_two_ends_eV": {"r²SCAN": [2.39, 1.56]}, "top_over_the_lowest_form_eV": {"r²SCAN": 2.42}}, {"hop": 3, "between_forms": ["D", "C"], "atoms_that_move_A": [["N", 2.87]], "N_at_the_top": {"height_A": 0.88, "neighbours_A": {"Ti": [1.91, 1.91, 1.96]}, "next_atom_beyond_those_A": 2.54, "Voronoi_volume_A3": 11.4, "Bader_charge_e": -1.76}, "top_over_its_two_ends_eV": {"r²SCAN": [1.65, 1.95]}, "top_over_the_lowest_form_eV": {"r²SCAN": 2.5}}, {"hop": 4, "between_forms": ["E", "F"], "atoms_that_move_A": [["Cl", 2.68]], "Cl_at_the_top": {"height_A": 0.92, "neighbours_A": {"Ti": [2.21, 2.24, 2.38, 2.41], "N": [2.49, 2.63]}, "next_atom_beyond_those_A": 3.06, "Voronoi_volume_A3": 14.5, "Bader_charge_e": -0.94}, "top_over_its_two_ends_eV": {"r²SCAN": [1.74, 1.62]}, "top_over_the_lowest_form_eV": {"r²SCAN": 3.96}}, {"hop": 5, "between_forms": ["H", "G"], "atoms_that_move_A": [["N", 2.95]], "N_at_the_top": {"height_A": 0.31, "neighbours_A": {"Ti": [1.88, 1.95]}, "next_atom_beyond_those_A": 2.24, "Voronoi_volume_A3": 13.1, "Bader_charge_e": -1.63, "moment_muB": 0.02}, "top_over_its_two_ends_eV": {"r²SCAN": [2.42, 2.54]}, "top_over_the_lowest_form_eV": {"r²SCAN": 5.42}}], "lowest_route_along_[1-10]": {"hops_in_a_repeat": 6, "repeat_A": {"[1-10]": 2.99, "[11-1]": 0.0}, "highest_hop": 3, "migration_barrier_eV": {"r²SCAN": 2.5, "PBEsol": 2.5, "RPBE": 2.13}}, "lowest_route_along_[11-1]": {"hops_in_a_repeat": 13, "repeat_A": {"[1-10]": 0.0, "[11-1]": 7.33}, "highest_hop": 5, "migration_barrier_eV": {"r²SCAN": 5.42, "PBEsol": 5.4, "RPBE": 4.85}}}], "result": {"in the perfect crystal": {"migration_barrier_eV": {"r²SCAN": 3.72, "PBEsol": 3.47, "RPBE": 3.32}}, "along [1-10]": {"migration_barrier_eV": {"r²SCAN": 2.5, "PBEsol": 2.5, "RPBE": 2.13}}, "along [11-1]": {"migration_barrier_eV": {"r²SCAN": 5.42, "PBEsol": 5.4, "RPBE": 4.85}}, "segregation_energy_eV_negative_if_bound": {"r²SCAN": -3.58, "PBEsol": -3.54, "RPBE": -3.28}, "easiest_top_over_the_lowest_state_in_the_perfect_crystal_eV": {"r²SCAN": -1.08, "PBEsol": -1.04, "RPBE": -1.15}, "easiest_direction_less_the_perfect_crystal_eV": {"r²SCAN": -1.22, "PBEsol": -0.96, "RPBE": -1.2}, "agreement": "The methods agree on the sign. In r²SCAN, PBEsol and RPBE the migration barrier is lower along the boundary. They span 0.26 eV, or 21% of the largest.", "with_the_segregation_energy_counted": {"about": "That difference plus the segregation energy is the change in the activation energy of the flux that this defect carries, while it's dilute and in equilibrium with the perfect crystal. A strongly bound one soon fills its sites, and then gains less. Another defect may carry more.", "easiest_direction_less_the_perfect_crystal_eV": {"r²SCAN": -4.8, "PBEsol": -4.5, "RPBE": -4.47}, "agreement": "The methods agree on the sign. In r²SCAN, PBEsol and RPBE that flux has a lower activation energy along the boundary. They span 0.33 eV, or 7% of the largest."}, "log10_rates": {"about": "The common logarithm of (kT/h) exp(−E/kT), per second, with that migration barrier as E. The prefactor is assumed, and entropies and correlation are left out, so it may be off by a few powers of ten. It's for a defect that is already there.", "at_100_C": {"easiest direction": {"r²SCAN": -20.9, "PBEsol": -20.9, "RPBE": -15.9, "spread": 5.0}, "perfect crystal": {"r²SCAN": -37.4, "PBEsol": -34.0, "RPBE": -31.9, "spread": 5.5}}, "at_400_C": {"easiest direction": {"r²SCAN": -5.6, "PBEsol": -5.6, "RPBE": -2.8, "spread": 2.8}, "perfect crystal": {"r²SCAN": -14.7, "PBEsol": -12.8, "RPBE": -11.7, "spread": 3.0}}}}, "structures": {"of": "Cl in place of N, with one N vacancy, at the boundary, relaxed in r²SCAN", "cell_A": [[5.9852, 7.3304, 0.0], [-5.9852, 7.3304, 0.0], [0.0, 0.0, 26.7566]], "boundary_at_z_A": 13.38, "symbols": "Ti Ti Ti Ti Ti Ti Ti Ti Ti Ti Ti Ti Ti Ti Ti Ti Ti Ti Ti Ti N N N N N N N N N N N N N N N N N N N N Ti Ti Ti Ti Ti Ti Ti Ti Ti Ti Ti Ti Ti Ti Ti Ti Ti Ti Ti Ti Ti Ti Ti Ti Ti Ti Ti Ti Ti Ti Ti Ti Ti Ti Ti Ti Ti Ti Ti Ti Ti Ti Ti Ti Ti Ti Ti Ti Ti Ti Ti Ti Ti Ti Ti Ti Ti Ti Ti Ti Ti Ti Ti Ti Ti Ti Ti Ti Ti Ti Ti Ti Ti Ti Ti Ti Ti Ti Ti Ti Ti Ti Ti Ti Ti Ti Ti Ti Ti Ti Ti Ti Ti Ti Ti Ti Ti Ti Ti Ti N N N N N N N N N N N N N N N N N N N N N N N N N N N N N N N N N N N N N N N N N N N N N N N N N N N N N N N N N N N N N N N N N N N N N N N N N N N N N N N N N N N N N N N N N N N N N N N N N N Cl", "lowest_form_A": [[-2.24, 11.2, 0.0], [-0.75, 8.59, 1.25], [-2.24, 13.46, 1.82], [-2.24, 13.46, 24.94], [-0.75, 8.59, 25.5], [0.75, 3.87, 0.0], [2.24, 1.26, 1.25], [0.75, 6.13, 1.82], [0.75, 6.13, 24.94], [2.24, 1.26, 25.5], [0.75, 11.2, 0.0], [2.24, 8.59, 1.25], [0.75, 13.46, 1.82], [0.75, 13.46, 24.94], [2.24, 8.59, 25.5], [3.74, 11.2, 0.0], [5.24, 8.59, 1.25], [3.74, 13.46, 1.82], [3.74, 13.46, 24.94], [5.24, 8.59, 25.5], [-2.24, 7.58, 0.0], [-0.75, 12.22, 1.2], [-2.24, 9.83, 1.9], [-2.24, 9.83, 24.85], [-0.75, 12.22, 25.56], [0.75, 0.25, 0.0], [2.24, 4.88, 1.2], [0.75, 2.5, 1.9], [0.75, 2.5, 24.85], [2.24, 4.88, 25.56], [0.75, 7.58, 0.0], [2.24, 12.22, 1.2], [0.75, 9.83, 1.9], [0.75, 9.83, 24.85], [2.24, 12.22, 25.56], [3.74, 7.58, 0.0], [5.24, 12.22, 1.2], [3.74, 9.83, 1.9], [3.74, 9.83, 24.85], [5.24, 12.22, 25.56], [-0.75, 11.0, 2.78], [-2.25, 8.55, 3.69], [-0.75, 13.45, 4.48], [-2.24, 10.99, 5.41], [-0.74, 8.55, 6.25], [-2.25, 13.41, 7.1], [-0.75, 11.0, 7.95], [-2.24, 8.55, 8.87], [-0.74, 13.44, 9.67], [-2.24, 10.96, 10.59], [-0.74, 8.51, 11.59], [-2.36, 13.32, 12.08], [-0.73, 10.83, 13.37], [-2.36, 13.35, 14.68], [-0.75, 8.57, 15.22], [-2.23, 11.0, 16.19], [-0.75, 13.47, 17.08], [-2.24, 8.55, 17.88], [-0.75, 11.01, 18.81], [-2.24, 13.44, 19.65], [-0.74, 8.57, 20.5], [-2.24, 11.0, 21.35], [-0.75, 13.46, 22.27], [-2.24, 8.56, 23.06], [-0.75, 11.01, 23.98], [2.25, 3.67, 2.78], [0.75, 1.22, 3.69], [2.24, 6.13, 4.48], [0.75, 3.67, 5.4], [2.25, 1.23, 6.24], [0.74, 6.08, 7.11], [2.24, 3.64, 7.97], [0.77, 1.18, 8.85], [2.26, 6.1, 9.67], [0.76, 3.69, 10.52], [2.33, 1.13, 11.47], [0.73, 6.05, 12.11], [2.32, 3.5, 13.45], [0.73, 6.12, 14.62], [2.23, 1.24, 15.21], [0.77, 3.7, 16.14], [2.24, 6.12, 17.08], [0.77, 1.21, 17.91], [2.24, 3.68, 18.8], [0.75, 6.12, 19.65], [2.25, 1.25, 20.51], [0.75, 3.67, 21.35], [2.24, 6.13, 22.27], [0.75, 1.23, 23.06], [2.25, 3.68, 23.98], [2.24, 11.0, 2.78], [0.75, 8.56, 3.69], [2.24, 13.45, 4.48], [0.75, 10.99, 5.41], [2.23, 8.56, 6.24], [0.74, 13.41, 7.09], [2.24, 10.99, 7.95], [0.74, 8.53, 8.87], [2.23, 13.44, 9.67], [0.74, 10.96, 10.56], [2.23, 8.51, 11.53], [0.89, 13.32, 12.07], [2.25, 10.74, 13.37], [0.88, 13.35, 14.68], [2.25, 8.57, 15.27], [0.74, 11.0, 16.19], [2.25, 13.46, 17.09], [0.74, 8.55, 17.89], [2.25, 11.0, 18.81], [0.74, 13.44, 19.65], [2.24, 8.58, 20.51], [0.75, 11.01, 21.35], [2.25, 13.47, 22.27], [0.75, 8.56, 23.06], [2.24, 11.01, 23.98], [5.24, 11.0, 2.78], [3.74, 8.55, 3.69], [5.24, 13.47, 4.48], [3.74, 10.99, 5.4], [5.24, 8.56, 6.24], [3.74, 13.42, 7.1], [5.24, 10.96, 7.97], [3.72, 8.54, 8.82], [5.22, 13.44, 9.68], [3.72, 11.0, 10.58], [5.13, 8.57, 11.24], [3.76, 13.38, 12.13], [5.15, 10.85, 13.43], [3.76, 13.43, 14.63], [5.26, 8.7, 15.42], [3.72, 11.05, 16.2], [5.24, 13.45, 17.08], [3.73, 8.54, 17.92], [5.24, 11.0, 18.79], [3.74, 13.44, 19.65], [5.24, 8.58, 20.51], [3.74, 11.01, 21.36], [5.24, 13.47, 22.28], [3.74, 8.56, 23.07], [5.24, 11.01, 23.98], [-0.75, 14.64, 2.79], [-2.25, 12.24, 3.64], [-0.75, 9.78, 4.54], [-2.25, 14.65, 5.39], [-0.75, 12.22, 6.23], [-2.24, 9.76, 7.12], [-0.75, 7.32, 7.97], [-2.24, 12.2, 8.82], [-0.75, 9.74, 9.72], [-2.23, 7.34, 10.57], [-0.74, 12.18, 11.48], [-2.24, 9.76, 12.18], [-2.24, 9.81, 14.59], [-0.74, 12.21, 15.28], [-2.24, 7.37, 16.18], [-0.75, 9.77, 17.04], [-2.24, 12.23, 17.94], [-0.75, 7.34, 18.79], [-2.24, 9.78, 19.63], [-0.75, 12.24, 20.53], [-2.24, 14.67, 21.36], [-0.75, 9.79, 22.22], [-2.24, 12.25, 23.11], [-0.75, 14.65, 23.96], [2.24, 7.32, 2.79], [0.75, 4.91, 3.64], [2.24, 2.45, 4.54], [0.74, 7.32, 5.4], [2.24, 4.88, 6.23], [0.75, 2.43, 7.12], [2.25, -0.01, 7.96], [0.74, 4.87, 8.83], [2.24, 2.41, 9.73], [0.74, 0.03, 10.57], [2.2, 4.76, 11.47], [2.25, 7.05, 13.36], [0.73, 2.48, 14.43], [2.22, 4.83, 15.3], [0.75, 0.04, 16.2], [2.24, 2.44, 17.03], [0.75, 4.89, 17.93], [2.25, 0.02, 18.8], [0.76, 2.45, 19.64], [2.25, 4.9, 20.52], [0.75, 7.34, 21.36], [2.25, 2.46, 22.22], [0.75, 4.92, 23.11], [2.24, 7.32, 23.96], [2.25, 14.64, 2.79], [0.75, 12.24, 3.64], [2.24, 9.78, 4.54], [0.75, 14.65, 5.39], [2.24, 12.22, 6.23], [0.74, 9.76, 7.13], [2.23, 7.32, 7.96], [0.75, 12.2, 8.81], [2.24, 9.74, 9.7], [0.74, 7.33, 10.57], [2.27, 12.12, 11.44], [0.75, 9.77, 12.17], [2.25, 14.39, 13.36], [0.76, 9.8, 14.59], [2.27, 12.16, 15.33], [0.74, 7.37, 16.19], [2.25, 9.77, 17.05], [0.75, 12.23, 17.94], [2.24, 7.34, 18.79], [0.75, 9.78, 19.63], [2.25, 12.24, 20.53], [0.75, 14.67, 21.36], [2.24, 9.79, 22.22], [0.75, 12.25, 23.11], [2.24, 14.65, 23.96], [5.24, 14.65, 2.79], [3.74, 12.24, 3.64], [5.24, 9.78, 4.54], [3.74, 14.65, 5.39], [5.23, 12.22, 6.23], [3.73, 9.76, 7.11], [5.24, 7.32, 7.96], [3.74, 12.2, 8.81], [5.23, 9.76, 9.67], [3.72, 7.32, 10.53], [5.25, 12.12, 11.47], [3.76, 9.76, 12.16], [5.24, 14.42, 13.36], [3.74, 9.81, 14.6], [5.24, 12.19, 15.3], [3.75, 7.37, 16.2], [5.25, 9.8, 17.08], [3.74, 12.23, 17.95], [5.24, 7.35, 18.8], [3.74, 9.78, 19.64], [5.24, 12.24, 20.52], [3.74, 14.67, 21.36], [5.24, 9.79, 22.22], [3.74, 12.25, 23.11], [5.24, 14.65, 23.96], [-0.74, 14.71, 13.35]], "top_of_the_easiest_route_A": [[-2.24, 11.2, 0.0], [-0.75, 8.59, 1.25], [-2.24, 13.46, 1.82], [-2.24, 13.46, 24.94], [-0.75, 8.59, 25.5], [0.75, 3.87, 0.0], [2.24, 1.26, 1.25], [0.75, 6.13, 1.82], [0.75, 6.13, 24.94], [2.24, 1.26, 25.5], [0.75, 11.2, 0.0], [2.24, 8.59, 1.25], [0.75, 13.46, 1.82], [0.75, 13.46, 24.94], [2.24, 8.59, 25.5], [3.74, 11.2, 0.0], [5.24, 8.59, 1.25], [3.74, 13.46, 1.82], [3.74, 13.46, 24.94], [5.24, 8.59, 25.5], [-2.24, 7.58, 0.0], [-0.75, 12.22, 1.2], [-2.24, 9.83, 1.9], [-2.24, 9.83, 24.85], [-0.75, 12.22, 25.56], [0.75, 0.25, 0.0], [2.24, 4.88, 1.2], [0.75, 2.5, 1.9], [0.75, 2.5, 24.85], [2.24, 4.88, 25.56], [0.75, 7.58, 0.0], [2.24, 12.22, 1.2], [0.75, 9.83, 1.9], [0.75, 9.83, 24.85], [2.24, 12.22, 25.56], [3.74, 7.58, 0.0], [5.24, 12.22, 1.2], [3.74, 9.83, 1.9], [3.74, 9.83, 24.85], [5.24, 12.22, 25.56], [-0.75, 11.01, 2.78], [-2.25, 8.57, 3.69], [-0.75, 13.48, 4.47], [-2.26, 11.02, 5.39], [-0.76, 8.58, 6.22], [-2.25, 13.45, 7.08], [-0.77, 11.04, 7.93], [-2.28, 8.57, 8.84], [-0.8, 13.48, 9.68], [-2.19, 10.96, 10.5], [-0.78, 8.63, 11.46], [-2.49, 13.25, 12.08], [-0.73, 10.78, 13.4], [-2.26, 13.24, 14.76], [-0.72, 8.47, 15.18], [-2.22, 10.91, 16.22], [-0.73, 13.41, 17.12], [-2.22, 8.5, 17.9], [-0.74, 10.97, 18.84], [-2.23, 13.4, 19.68], [-0.74, 8.54, 20.53], [-2.24, 10.98, 21.36], [-0.74, 13.44, 22.28], [-2.24, 8.55, 23.07], [-0.74, 11.0, 23.99], [2.24, 3.68, 2.78], [0.74, 1.24, 3.69], [2.24, 6.15, 4.47], [0.74, 3.69, 5.39], [2.23, 1.26, 6.23], [0.74, 6.12, 7.09], [2.22, 3.71, 7.97], [0.77, 1.24, 8.84], [2.24, 6.18, 9.58], [0.72, 3.74, 10.6], [2.21, 1.26, 11.46], [0.51, 6.22, 12.07], [2.23, 3.29, 13.46], [0.75, 5.98, 14.65], [2.26, 1.13, 15.29], [0.79, 3.65, 16.22], [2.26, 6.07, 17.12], [0.79, 1.16, 17.94], [2.26, 3.63, 18.83], [0.76, 6.07, 19.67], [2.26, 1.21, 20.53], [0.76, 3.65, 21.37], [2.25, 6.11, 22.28], [0.75, 1.22, 23.08], [2.25, 3.67, 23.99], [2.24, 11.01, 2.78], [0.74, 8.57, 3.68], [2.24, 13.48, 4.47], [0.74, 11.02, 5.38], [2.23, 8.59, 6.22], [0.73, 13.46, 7.09], [2.24, 11.01, 7.93], [0.7, 8.58, 8.82], [2.21, 13.48, 9.65], [0.7, 11.05, 10.55], [2.23, 8.67, 11.32], [0.84, 13.36, 12.08], [2.25, 10.69, 13.39], [0.88, 13.3, 14.69], [2.27, 8.6, 15.41], [0.73, 10.96, 16.21], [2.26, 13.4, 17.11], [0.74, 8.49, 17.92], [2.26, 10.95, 18.82], [0.76, 13.4, 19.68], [2.25, 8.55, 20.53], [0.76, 10.98, 21.37], [2.25, 13.45, 22.29], [0.76, 8.55, 23.07], [2.25, 11.0, 23.98], [5.24, 11.01, 2.78], [3.74, 8.57, 3.68], [5.23, 13.48, 4.47], [3.73, 11.02, 5.38], [5.22, 8.6, 6.23], [3.72, 13.46, 7.09], [5.25, 11.03, 7.96], [3.73, 8.56, 8.8], [5.22, 13.48, 9.62], [3.72, 11.09, 10.55], [5.2, 8.68, 11.29], [3.69, 13.46, 12.12], [5.16, 10.69, 13.44], [3.77, 13.37, 14.64], [5.26, 8.61, 15.49], [3.76, 11.01, 16.21], [5.26, 13.4, 17.09], [3.74, 8.47, 17.96], [5.25, 10.95, 18.82], [3.75, 13.4, 19.67], [5.25, 8.55, 20.53], [3.75, 10.98, 21.38], [5.24, 13.45, 22.29], [3.75, 8.54, 23.07], [5.24, 11.0, 23.98], [-0.75, 14.66, 2.79], [-2.25, 12.26, 3.64], [-0.76, 9.8, 4.53], [-2.25, 14.68, 5.38], [-0.76, 12.25, 6.21], [-2.26, 9.8, 7.11], [-0.77, 7.37, 7.93], [-2.26, 12.25, 8.79], [-0.76, 9.8, 9.68], [-2.27, 7.39, 10.54], [-0.79, 12.22, 11.47], [-2.27, 9.81, 12.17], [-2.21, 9.71, 14.62], [-0.72, 12.13, 15.31], [-2.22, 7.3, 16.21], [-0.73, 9.71, 17.07], [-2.23, 12.18, 17.97], [-0.74, 7.29, 18.81], [-2.23, 9.74, 19.65], [-0.74, 12.2, 20.55], [-2.24, 14.64, 21.38], [-0.74, 9.77, 22.23], [-2.24, 12.23, 23.12], [-0.74, 14.64, 23.97], [2.24, 7.33, 2.79], [0.74, 4.92, 3.64], [2.24, 2.47, 4.53], [0.74, 7.35, 5.38], [2.24, 4.92, 6.22], [0.74, 2.47, 7.1], [2.23, 0.03, 7.94], [0.74, 4.93, 8.82], [2.22, 2.48, 9.72], [0.72, 0.04, 10.55], [0.7, 2.46, 12.17], [1.89, 4.97, 12.5], [0.74, 2.39, 14.64], [2.26, 4.77, 15.35], [0.76, -0.03, 16.24], [2.26, 2.38, 17.08], [0.76, 4.85, 17.97], [2.26, -0.03, 18.82], [0.76, 2.41, 19.66], [2.25, 4.87, 20.55], [0.76, 7.31, 21.38], [2.25, 2.44, 22.23], [0.75, 4.9, 23.12], [2.25, 7.31, 23.97], [2.24, 14.66, 2.79], [0.74, 12.25, 3.63], [2.24, 9.8, 4.53], [0.74, 14.68, 5.38], [2.23, 12.25, 6.22], [0.73, 9.8, 7.09], [2.23, 7.37, 7.93], [0.73, 12.25, 8.8], [2.23, 9.8, 9.66], [0.7, 7.41, 10.5], [2.25, 12.18, 11.41], [0.75, 9.8, 12.15], [2.23, 14.36, 13.42], [0.78, 9.73, 14.6], [2.28, 12.11, 15.34], [0.76, 7.29, 16.19], [2.26, 9.72, 17.09], [0.76, 12.18, 17.97], [2.25, 7.3, 18.82], [0.76, 9.74, 19.65], [2.25, 12.2, 20.54], [0.76, 14.64, 21.38], [2.25, 9.77, 22.23], [0.75, 12.23, 23.12], [2.25, 14.64, 23.97], [5.23, 14.66, 2.79], [3.74, 12.25, 3.63], [5.23, 9.8, 4.53], [3.73, 14.68, 5.38], [5.22, 12.25, 6.22], [3.74, 9.8, 7.09], [5.23, 7.36, 7.95], [3.72, 12.25, 8.79], [5.24, 9.84, 9.67], [3.71, 7.37, 10.55], [5.18, 12.23, 11.42], [3.72, 9.8, 12.14], [5.26, 14.42, 13.43], [3.75, 9.73, 14.62], [5.26, 12.11, 15.3], [3.75, 7.3, 16.24], [5.25, 9.74, 17.12], [3.76, 12.19, 17.97], [5.25, 7.3, 18.83], [3.75, 9.74, 19.67], [5.25, 12.2, 20.54], [3.75, 14.64, 21.38], [5.24, 9.77, 22.23], [3.74, 12.23, 23.12], [5.24, 14.64, 23.97], [-0.84, 14.64, 13.37]]}, "run_times": ["search for forms and paths on the learned potential PET-MAD (239 atoms): 4,100 s on 16 vCPUs (AMD EPYC).", "force constants on the learned potential PET-MAD, from which DFT's optimiser starts, 7 runs (239 atoms): 62 to 401 s each on 8 vCPUs (AMD EPYC, Intel Xeon).", "r²SCAN relaxations of forms, paths and saddles in the DFT code, 7 runs (239 atoms): 53 to 176 s each on one H100.", "search for forms and paths on the learned potential PET-MAD, 11 runs (127 to 239 atoms): 3 to 523 s each on 8 vCPUs (AMD EPYC, Intel Xeon).", "r²SCAN single point, with a search for lower electronic states, in the DFT code, 18 runs (127 to 239 atoms): 34 to 143 s each on one H100.", "PBEsol stresses of the perfect crystal, for its lattice, in the DFT code (2 atoms): 5 s on 16 vCPUs (AMD EPYC).", "PBEsol single point, with a search for lower electronic states, in the DFT code, 7 runs (127 to 239 atoms): 20 to 45 s each on one H100.", "RPBE stresses of the perfect crystal, for its lattice, in the DFT code (2 atoms): 5 s on 16 vCPUs (AMD EPYC).", "RPBE single point, with a search for lower electronic states, in the DFT code, 7 runs (127 to 239 atoms): 21 to 45 s each on one H100.", "r²SCAN single point, with a search for lower electronic states, in the DFT code, in which at least one calculation stopped for want of memory (240 atoms): 1,612 s on 16 vCPUs (AMD EPYC).", "r²SCAN single point, with a search for lower electronic states, in the DFT code (240 atoms): 59 s on one H200.", "PBEsol single point, with a search for lower electronic states, in the DFT code, 2 runs (128 to 240 atoms): 151 to 1,224 s each on 16 vCPUs (AMD EPYC).", "RPBE single point, with a search for lower electronic states, in the DFT code, 2 runs (128 to 240 atoms): 141 to 1,173 s each on 16 vCPUs (AMD EPYC).", "r²SCAN relaxations of forms, paths and saddles in the DFT code, 8 runs (127 atoms): 300 to 1,125 s each on 8 vCPUs (AMD EPYC 9755).", "r²SCAN single point, with a search for lower electronic states, in the DFT code (128 atoms): 316 s on 16 vCPUs (AMD EPYC)."]}